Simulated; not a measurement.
{"series": "Splitting the dimer of M(NCO)3, in the gas", "what_changes": "the central atom, M", "about": "These values are gathered from the members' own records, and the series may have further members that aren't given here. A pair of members is compared in the methods that have both. The methods disagree on it if two put it in opposite orders, each by more than any stated margin, and it's otherwise too close to tell if one is within that margin. Signs are counted likewise. A percentage is null where the mean size is within the margin. Agreement between methods doesn't show that they're right.", "quantities": [{"quantity": "the reaction's enthalpy at 298 K, in kJ/mol", "methods_and_checks": ["Single points, in Gaussian bases, on PBE0-D3(BJ) structures, with shared vibrational and spin–orbit terms. CCSD(T) is in a triple-zeta basis, with MP2's correction to quadruple zeta. A member may never have been made. The check that follows covers only the members that are marked as within it. On 20 measured enthalpies of splitting dimers (halides of Li, Na, K, Al, Ga, In, Sn and Fe, and Al2Me6), ωB97M-V is off by a mean of 5 kJ/mol (3.1%), and passes the marks that were set beforehand."], "members": [{"member": "Sc(NCO)3", "note": "The dimer is bridged by 2 NCO.", "ωB97M-V": 221.2, "PBE0-D3(BJ)": 217.1, "r²SCAN-D4": 214.7, "ωB97M(2)": 234.9, "CCSD(T)": 242.9}, {"member": "Y(NCO)3", "note": "No ligand's usual donor atom bridges the dimer, which other contacts hold together.", "ωB97M-V": 238.2, "PBE0-D3(BJ)": 224.0, "r²SCAN-D4": 224.1, "ωB97M(2)": 243.0, "CCSD(T)": 253.9}, {"member": "La(NCO)3", "note": "No ligand's usual donor atom bridges the dimer, which other contacts hold together. ωB97M-V's reaction energy is 27 kJ/mol below CCSD(T)'s 323 (both electronic), so the main value is unsure.", "ωB97M-V": 292.1, "PBE0-D3(BJ)": 249.1, "r²SCAN-D4": 254.4, "ωB97M(2)": 301.2, "CCSD(T)": 318.8}, {"member": "B(NCO)3", "note": "The lowest dimer found is a loose pair, with no bonded bridge.", "ωB97M-V": 16.8, "PBE0-D3(BJ)": 16.3, "r²SCAN-D4": 19.8, "ωB97M(2)": 17.2, "CCSD(T)": 19.6}, {"member": "Al(NCO)3", "note": "The dimer is bridged by 2 NCO.", "ωB97M-V": 191.1, "PBE0-D3(BJ)": 193.0, "r²SCAN-D4": 192.3, "ωB97M(2)": 195.6, "CCSD(T)": 197.6}, {"member": "Ga(NCO)3", "note": "The dimer is bridged by 2 NCO.", "ωB97M-V": 151.4, "PBE0-D3(BJ)": 149.8, "r²SCAN-D4": 154.2, "ωB97M(2)": 158.7, "CCSD(T)": 160.3}, {"member": "In(NCO)3", "note": "The dimer is bridged by 2 NCO.", "ωB97M-V": 173.4, "PBE0-D3(BJ)": 167.1, "r²SCAN-D4": 173.6, "ωB97M(2)": 180.7, "CCSD(T)": 180.2}], "agreement": {"margin": 4.0, "all methods": {"on_each_member's_sign": {"agree": 7, "disagree": 0}, "on_each_pair's_order": {"agree": 21, "disagree": 0}}, "PBE0-D3(BJ) against ωB97M-V": {"on_each_member's_sign": {"agree": 7, "disagree": 0}, "on_each_pair's_order": {"agree": 21, "disagree": 0}, "mean_difference": -9.69, "mean_absolute_difference_as_percent_of_the_mean_size": 5.6, "mean_absolute_difference_in_changes_between_members_as_percent_of_their_mean_size": 15.9}, "r²SCAN-D4 against ωB97M-V": {"on_each_member's_sign": {"agree": 7, "disagree": 0}, "on_each_pair's_order": {"agree": 21, "disagree": 0}, "mean_difference": -7.3, "mean_absolute_difference_as_percent_of_the_mean_size": 5.1, "mean_absolute_difference_in_changes_between_members_as_percent_of_their_mean_size": 15.6}, "ωB97M(2) against ωB97M-V": {"on_each_member's_sign": {"agree": 7, "disagree": 0}, "on_each_pair's_order": {"agree": 21, "disagree": 0}, "mean_difference": 6.73, "mean_absolute_difference_as_percent_of_the_mean_size": 3.7, "mean_absolute_difference_in_changes_between_members_as_percent_of_their_mean_size": 4.9}, "CCSD(T) against ωB97M-V": {"on_each_member's_sign": {"agree": 7, "disagree": 0}, "on_each_pair's_order": {"agree": 21, "disagree": 0}, "mean_difference": 12.7, "mean_absolute_difference_as_percent_of_the_mean_size": 6.9, "mean_absolute_difference_in_changes_between_members_as_percent_of_their_mean_size": 10.6}}}]}